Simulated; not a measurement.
{"material": "amorphous Ti₀.₇Nb₀.₃O₁.₅₆N₀.₃₉ on GaN", "family": "amorphous insulators on GaN and silicon carbide", "design": {"channel": "GaN", "host": "Ti", "guest": "Nb", "share": 0.3, "nitrogen": 0.2}, "what": "one periodic stack of amorphous Ti₀.₇Nb₀.₃O₁.₅₆N₀.₃₉ and GaN(0001), with two interfaces", "formula": "Ga120Nb11Ti26H18N135O66", "method": "Quenched from the melt with the learned potential PET-MAD, and partly relaxed in r²SCAN with the channel's inner planes held. The barriers use this stack's line-up, HSE06 edges for the channel, and dielectric-dependent PBE0 edges for the vibrating glass. The channel is two mirrored halves, whose backs are capped with hydrogen and face each other across a gap.", "check_against_measurements": {"summary": "Barriers for holes were compared with 18 photoemission values from three groups, mostly of simple oxides on GaN. A change of insulator within one group's values was 0.63 eV off, against 1.03 eV for predicting no change, but among the metal oxides alone it was hardly better than predicting no change. Barriers for electrons failed the same check (1.6 eV off, no better than no change), and oxynitrides, the interface's own dipole and the other properties are unchecked.", "properties": {"barrier for holes": {"bar": "missed, with an error in a change of 0.63 eV, where 0.5 was allowed and predicting no change gives 1.03", "least_change_taken_as_resolved": "0.65 eV"}}, "failed": {"barrier for electrons": "an error in a change of 1.63 eV, against a bar of 0.50 and 1.60 for predicting no change"}}, "known_limit": "Against 12 measured cases on GaN and SiC, ten of this method's conduction edges were within about 0.8 eV, as often high as low. MgO's was about 3 eV too low, and that of an oxide of Al and Ti 1.5 eV too high. So a change in the barrier for electrons between insulators was no better than predicting none.", "caveats": ["By our own rule, a cell is partly crystallised if its cations' strongest Bragg peak is over half a perfect crystal's. Glassy ones have 0.15 to 0.4 of it, and some lie between.", "The hybrid's gaps of these glasses can miss those of real films by about 2 eV either way. Silica's is 9.9 eV against a measured 8.9 (Afanas'ev and Stesmans, 2000), and MgO's barriers on GaN are 2.3 eV for holes and 0.1 for electrons, against a measured 1.2 and 2.8 (Supardan and colleagues, 2019)."], "against_photoemission": "This very pair wasn't compared. In the check's TiO₂ on GaN, the insulator's conduction edge over the channel's valence edge is 0.53 eV above one group's measured value, and the barrier for holes is 0.34 eV above one group's measured value. Nitrogen moves the valence edge, and this design may miss by another amount.", "quench_ps": 14.1, "partly_crystallised": false, "strongest_bragg_peak_of_the_cations": 0.239, "barriers_ev": {"electrons": 0.27, "holes": 0.179}, "r2scan_gap_at_one_k_point_ev": 1.457, "largest_force_left_ev_angstrom": 0.226, "structure_from_learned_potential": {"lattice_angstrom": [[9.567, 5.524, 0.0], [-9.567, 5.524, 0.0], [0.0, 0.0, 46.538]], "sites_fractional": [["Ga", 0.9987, 0.5006, 0.6042], ["Ga", 0.1646, 0.8353, 0.6039], ["Ga", 0.9934, 0.9987, 0.6028], ["Ga", 0.1629, 0.3314, 0.6012], ["Ga", 0.3309, 0.667, 0.6013], ["Ga", 0.3314, 0.1649, 0.6039], ["Ga", 0.4938, 0.4977, 0.6004], ["Ga", 0.6593, 0.8297, 0.6001], ["Ga", 0.494, 0.9967, 0.6032], ["Ga", 0.6598, 0.3322, 0.6029], ["Ga", 0.8309, 0.6654, 0.602], ["Ga", 0.8242, 0.1641, 0.602], ["N", 0.1625, 0.6669, 0.5899], ["N", 0.3301, 0.9991, 0.5888], ["N", 0.1634, 0.1635, 0.5894], ["N", 0.3266, 0.4983, 0.5882], ["N", 0.4963, 0.8335, 0.5878], ["N", 0.4957, 0.331, 0.5882], ["N", 0.6629, 0.6636, 0.5881], ["N", 0.8267, 0.9992, 0.5882], ["N", 0.66, 0.1665, 0.5893], ["N", 0.8309, 0.4975, 0.5899], ["N", 0.9975, 0.8337, 0.5893], ["N", 0.9942, 0.3325, 0.5896], ["Ga", 0.1658, 0.6671, 0.5475], ["Ga", 0.3332, 0.0001, 0.5473], ["Ga", 0.167, 0.1658, 0.5473], ["Ga", 0.3324, 0.4999, 0.5464], ["Ga", 0.4997, 0.834, 0.5464], ["Ga", 0.4995, 0.3324, 0.5468], ["Ga", 0.6666, 0.6663, 0.5464], ["Ga", 0.833, 0.0003, 0.5466], ["Ga", 0.6654, 0.1666, 0.5472], ["Ga", 0.8333, 0.4995, 0.5474], ["Ga", 0.0004, 0.8338, 0.5472], ["Ga", 0.9991, 0.3336, 0.5473], ["N", 0.0, 0.5, 0.5333], ["N", 0.1667, 0.8333, 0.5333], ["N", 0.0, 0.0, 0.5333], ["N", 0.1667, 0.3333, 0.5333], ["N", 0.3333, 0.6667, 0.5333], ["N", 0.3333, 0.1667, 0.5333], ["N", 0.5, 0.5, 0.5333], ["N", 0.6667, 0.8333, 0.5333], ["N", 0.5, 0.0, 0.5333], ["N", 0.6667, 0.3333, 0.5333], ["N", 0.8333, 0.6667, 0.5333], ["N", 0.8333, 0.1667, 0.5333], ["Ga", 0.0, 0.5, 0.4913], ["Ga", 0.1667, 0.8333, 0.4913], ["Ga", 0.0, 0.0, 0.4913], ["Ga", 0.1667, 0.3333, 0.4913], ["Ga", 0.3333, 0.6667, 0.4913], ["Ga", 0.3333, 0.1667, 0.4913], ["Ga", 0.5, 0.5, 0.4913], ["Ga", 0.6667, 0.8333, 0.4913], ["Ga", 0.5, 0.0, 0.4913], ["Ga", 0.6667, 0.3333, 0.4913], ["Ga", 0.8333, 0.6667, 0.4913], ["Ga", 0.8333, 0.1667, 0.4913], ["N", 0.1667, 0.6667, 0.4775], ["N", 0.3333, 1.0, 0.4775], ["N", 0.1667, 0.1667, 0.4775], ["N", 0.3333, 0.5, 0.4775], ["N", 0.5, 0.8333, 0.4775], ["N", 0.5, 0.3333, 0.4775], ["N", 0.6667, 0.6667, 0.4775], ["N", 0.8333, 1.0, 0.4775], ["N", 0.6667, 0.1667, 0.4775], ["N", 0.8333, 0.5, 0.4775], ["N", 0.0, 0.8333, 0.4775], ["N", 1.0, 0.3333, 0.4775], ["Ga", 0.1667, 0.6667, 0.4355], ["Ga", 0.3333, 1.0, 0.4355], ["Ga", 0.1667, 0.1667, 0.4355], ["Ga", 0.3333, 0.5, 0.4355], ["Ga", 0.5, 0.8333, 0.4355], ["Ga", 0.5, 0.3333, 0.4355], ["Ga", 0.6667, 0.6667, 0.4355], ["Ga", 0.8333, 1.0, 0.4355], ["Ga", 0.6667, 0.1667, 0.4355], ["Ga", 0.8333, 0.5, 0.4355], ["Ga", 0.0, 0.8333, 0.4355], ["Ga", 1.0, 0.3333, 0.4355], ["N", 0.0, 0.5, 0.4217], ["N", 0.1667, 0.8333, 0.4217], ["N", 0.0, 0.0, 0.4217], ["N", 0.1667, 0.3333, 0.4217], ["N", 0.3333, 0.6667, 0.4217], ["N", 0.3333, 0.1667, 0.4217], ["N", 0.5, 0.5, 0.4217], ["N", 0.6667, 0.8333, 0.4217], ["N", 0.5, 0.0, 0.4217], ["N", 0.6667, 0.3333, 0.4217], ["N", 0.8333, 0.6667, 0.4217], ["N", 0.8333, 0.1667, 0.4217], ["Ga", 0.0, 0.5, 0.3797], ["Ga", 0.1667, 0.8333, 0.3797], ["Ga", 0.0, 0.0, 0.3797], ["Ga", 0.1667, 0.3333, 0.3797], ["Ga", 0.3333, 0.6667, 0.3797], ["Ga", 0.3333, 0.1667, 0.3797], ["Ga", 0.5, 0.5, 0.3797], ["Ga", 0.6667, 0.8333, 0.3797], ["Ga", 0.5, 0.0, 0.3797], ["Ga", 0.6667, 0.3333, 0.3797], ["Ga", 0.8333, 0.6667, 0.3797], ["Ga", 0.8333, 0.1667, 0.3797], ["N", 0.1667, 0.6667, 0.3659], ["N", 0.3333, 1.0, 0.3659], ["N", 0.1667, 0.1667, 0.3659], ["N", 0.3333, 0.5, 0.3659], ["N", 0.5, 0.8333, 0.3659], ["N", 0.5, 0.3333, 0.3659], ["N", 0.6667, 0.6667, 0.3659], ["N", 0.8333, 1.0, 0.3659], ["N", 0.6667, 0.1667, 0.3659], ["N", 0.8333, 0.5, 0.3659], ["N", 0.0, 0.8333, 0.3659], ["N", 1.0, 0.3333, 0.3659], ["H", 0.3333, 1.0, 0.344], ["H", 0.1667, 0.1667, 0.344], ["H", 0.3333, 0.5, 0.344], ["H", 0.5, 0.8333, 0.344], ["H", 0.6667, 0.6667, 0.344], ["H", 0.6667, 0.1667, 0.344], ["H", 0.8333, 0.5, 0.344], ["H", 0.0, 0.8333, 0.344], ["H", 1.0, 0.3333, 0.344], ["Ga", 0.0058, 0.5074, 0.0008], ["Ga", 0.167, 0.8359, 0.9988], ["Ga", 0.0019, 0.0046, 0.9987], ["Ga", 0.1656, 0.3355, 0.997], ["Ga", 0.3377, 0.6717, 0.9997], ["Ga", 0.3363, 0.1727, 0.0003], ["Ga", 0.5048, 0.5031, 0.0001], ["Ga", 0.6684, 0.8349, 0.0016], ["Ga", 0.5071, 0.0029, 0.0005], ["Ga", 0.6681, 0.3348, 0.9993], ["Ga", 0.8365, 0.6732, 0.9994], ["Ga", 0.8367, 0.1741, 0.0013], ["N", 0.1714, 0.673, 0.014], ["N", 0.3363, 0.0026, 0.0118], ["N", 0.1687, 0.1724, 0.013], ["N", 0.3348, 0.5014, 0.0118], ["N", 0.5021, 0.8355, 0.015], ["N", 0.5047, 0.3375, 0.0144], ["N", 0.67, 0.6689, 0.0145], ["N", 0.8346, 0.0049, 0.0133], ["N", 0.6688, 0.1713, 0.0146], ["N", 0.835, 0.5038, 0.0122], ["N", 0.003, 0.8367, 0.0137], ["N", 0.0047, 0.3397, 0.0143], ["Ga", 0.1677, 0.6681, 0.0557], ["Ga", 0.3335, 0.0001, 0.0551], ["Ga", 0.1665, 0.1677, 0.0551], ["Ga", 0.333, 0.4996, 0.0548], ["Ga", 0.5001, 0.8335, 0.0562], ["Ga", 0.501, 0.3341, 0.0559], ["Ga", 0.6672, 0.6666, 0.056], ["Ga", 0.8339, 0.0007, 0.0556], ["Ga", 0.667, 0.1676, 0.0561], ["Ga", 0.8333, 0.5004, 0.0551], ["Ga", 0.0005, 0.8336, 0.0554], ["Ga", 0.0015, 0.3344, 0.0558], ["N", 0.0, 0.5, 0.0696], ["N", 0.1667, 0.8333, 0.0696], ["N", 0.0, 0.0, 0.0696], ["N", 0.1667, 0.3333, 0.0696], ["N", 0.3333, 0.6667, 0.0696], ["N", 0.3333, 0.1667, 0.0696], ["N", 0.5, 0.5, 0.0696], ["N", 0.6667, 0.8333, 0.0696], ["N", 0.5, 0.0, 0.0696], ["N", 0.6667, 0.3333, 0.0696], ["N", 0.8333, 0.6667, 0.0696], ["N", 0.8333, 0.1667, 0.0696], ["Ga", 0.0, 0.5, 0.1116], ["Ga", 0.1667, 0.8333, 0.1116], ["Ga", 0.0, 0.0, 0.1116], ["Ga", 0.1667, 0.3333, 0.1116], ["Ga", 0.3333, 0.6667, 0.1116], ["Ga", 0.3333, 0.1667, 0.1116], ["Ga", 0.5, 0.5, 0.1116], ["Ga", 0.6667, 0.8333, 0.1116], ["Ga", 0.5, 0.0, 0.1116], ["Ga", 0.6667, 0.3333, 0.1116], ["Ga", 0.8333, 0.6667, 0.1116], ["Ga", 0.8333, 0.1667, 0.1116], ["N", 0.1667, 0.6667, 0.1254], ["N", 0.3333, 1.0, 0.1254], ["N", 0.1667, 0.1667, 0.1254], ["N", 0.3333, 0.5, 0.1254], ["N", 0.5, 0.8333, 0.1254], ["N", 0.5, 0.3333, 0.1254], ["N", 0.6667, 0.6667, 0.1254], ["N", 0.8333, 1.0, 0.1254], ["N", 0.6667, 0.1667, 0.1254], ["N", 0.8333, 0.5, 0.1254], ["N", 0.0, 0.8333, 0.1254], ["N", 1.0, 0.3333, 0.1254], ["Ga", 0.1667, 0.6667, 0.1674], ["Ga", 0.3333, 1.0, 0.1674], ["Ga", 0.1667, 0.1667, 0.1674], ["Ga", 0.3333, 0.5, 0.1674], ["Ga", 0.5, 0.8333, 0.1674], ["Ga", 0.5, 0.3333, 0.1674], ["Ga", 0.6667, 0.6667, 0.1674], ["Ga", 0.8333, 1.0, 0.1674], ["Ga", 0.6667, 0.1667, 0.1674], ["Ga", 0.8333, 0.5, 0.1674], ["Ga", 0.0, 0.8333, 0.1674], ["Ga", 1.0, 0.3333, 0.1674], ["N", 0.0, 0.5, 0.1812], ["N", 0.1667, 0.8333, 0.1812], ["N", 0.0, 0.0, 0.1812], ["N", 0.1667, 0.3333, 0.1812], ["N", 0.3333, 0.6667, 0.1812], ["N", 0.3333, 0.1667, 0.1812], ["N", 0.5, 0.5, 0.1812], ["N", 0.6667, 0.8333, 0.1812], ["N", 0.5, 0.0, 0.1812], ["N", 0.6667, 0.3333, 0.1812], ["N", 0.8333, 0.6667, 0.1812], ["N", 0.8333, 0.1667, 0.1812], ["Ga", 0.0, 0.5, 0.2232], ["Ga", 0.1667, 0.8333, 0.2232], ["Ga", 0.0, 0.0, 0.2232], ["Ga", 0.1667, 0.3333, 0.2232], ["Ga", 0.3333, 0.6667, 0.2232], ["Ga", 0.3333, 0.1667, 0.2232], ["Ga", 0.5, 0.5, 0.2232], ["Ga", 0.6667, 0.8333, 0.2232], ["Ga", 0.5, 0.0, 0.2232], ["Ga", 0.6667, 0.3333, 0.2232], ["Ga", 0.8333, 0.6667, 0.2232], ["Ga", 0.8333, 0.1667, 0.2232], ["N", 0.1667, 0.6667, 0.237], ["N", 0.3333, 1.0, 0.237], ["N", 0.1667, 0.1667, 0.237], ["N", 0.3333, 0.5, 0.237], ["N", 0.5, 0.8333, 0.237], ["N", 0.5, 0.3333, 0.237], ["N", 0.6667, 0.6667, 0.237], ["N", 0.8333, 1.0, 0.237], ["N", 0.6667, 0.1667, 0.237], ["N", 0.8333, 0.5, 0.237], ["N", 0.0, 0.8333, 0.237], ["N", 1.0, 0.3333, 0.237], ["H", 0.3333, 1.0, 0.2589], ["H", 0.1667, 0.1667, 0.2589], ["H", 0.3333, 0.5, 0.2589], ["H", 0.5, 0.8333, 0.2589], ["H", 0.6667, 0.6667, 0.2589], ["H", 0.6667, 0.1667, 0.2589], ["H", 0.8333, 0.5, 0.2589], ["H", 0.0, 0.8333, 0.2589], ["H", 1.0, 0.3333, 0.2589], ["O", 0.6522, 0.3422, 0.644], ["N", 0.494, 0.9846, 0.644], ["O", 0.0223, 0.0393, 0.7473], ["Ti", 0.9141, 0.4296, 0.8089], ["O", 0.992, 0.1113, 0.8052], ["Ti", 0.8181, 0.2319, 0.8726], ["O", 0.6393, 0.5087, 0.9132], ["O", 0.5956, 0.5668, 0.7948], ["Nb", 0.6806, 0.6614, 0.9339], ["O", 0.8539, 0.4754, 0.6932], ["O", 0.37, 0.2153, 0.962], ["O", 0.5398, 0.5037, 0.9604], ["Nb", 0.4791, 0.0176, 0.8869], ["O", 0.8467, 0.2268, 0.9626], ["Nb", 0.4793, 0.7825, 0.6693], ["O", 0.7235, 0.7903, 0.859], ["Nb", 0.2699, 0.1447, 0.8879], ["O", 0.3384, 0.1884, 0.7489], ["Ti", 0.6336, 0.1108, 0.7826], ["O", 0.1811, 0.3252, 0.7358], ["Ti", 0.4037, 0.0685, 0.7301], ["O", 0.3164, 0.4073, 0.7892], ["O", 0.859, 0.8336, 0.789], ["O", 0.0104, 0.5167, 0.6447], ["O", 0.6509, 0.9579, 0.6838], ["N", 0.3505, 0.7088, 0.9593], ["O", 0.8315, 0.0745, 0.8687], ["Ti", 0.7943, 0.6471, 0.7836], ["O", 0.3294, 0.3311, 0.6927], ["O", 0.372, 0.3009, 0.9097], ["O", 0.6171, 0.4886, 0.6878], ["N", 0.889, 0.5751, 0.8003], ["O", 0.3594, 0.6788, 0.6401], ["O", 0.463, 0.7347, 0.8011], ["Ti", 0.3359, 0.4782, 0.7135], ["Ti", 0.4278, 0.3496, 0.7711], ["Ti", 0.5033, 0.3292, 0.939], ["O", 0.4603, 0.4633, 0.6389], ["N", 0.0033, 0.9917, 0.9593], ["O", 0.0495, 0.1235, 0.6936], ["Nb", 0.0318, 0.4929, 0.684], ["O", 0.1294, 0.3396, 0.9575], ["Ti", 0.4932, 0.6445, 0.7698], ["N", 0.5199, 0.8767, 0.8628], ["O", 0.6338, 0.1636, 0.8641], ["O", 0.2356, 0.0822, 0.8133], ["Ti", 0.6582, 0.6333, 0.7221], ["Ti", 0.4519, 0.3452, 0.6645], ["O", 0.6398, 0.797, 0.9625], ["Nb", 0.9874, 0.1755, 0.6622], ["O", 0.132, 0.3042, 0.6408], ["Ti", 0.188, 0.4293, 0.7675], ["O", 0.5702, 0.152, 0.7502], ["N", 0.9443, 0.3972, 0.8501], ["Nb", 0.5477, 0.4665, 0.8351], ["Nb", 0.0712, 0.5624, 0.8715], ["O", 0.4916, 0.6514, 0.6941], ["N", 0.314, 0.6008, 0.7484], ["Ti", 0.0146, 0.8721, 0.9387], ["Ti", 0.8879, 0.9985, 0.7758], ["O", 0.6331, 0.7568, 0.7473], ["Ti", 0.4073, 0.1333, 0.8271], ["Ti", 0.0772, 0.0581, 0.8318], ["O", 0.8577, 0.7874, 0.9076], ["Ti", 0.6369, 0.0974, 0.6675], ["O", 0.5079, 0.1174, 0.6929], ["Ti", 0.5256, 0.8465, 0.9408], ["N", 0.3515, 0.1652, 0.6448], ["O", 0.3283, 0.8896, 0.7425], ["O", 0.6552, 0.3142, 0.9586], ["N", 0.9478, 0.9943, 0.6429], ["O", 0.7381, 0.0273, 0.7736], ["O", 0.1549, 0.1758, 0.8625], ["N", 0.2415, 0.0301, 0.7027], ["O", 0.645, 0.0106, 0.9128], ["O", 0.8384, 0.6958, 0.9589], ["Nb", 0.3185, 0.005, 0.6673], ["O", 0.9532, 0.3011, 0.688], ["O", 0.1511, 0.9989, 0.9101], ["O", 0.0874, 0.6412, 0.7151], ["O", 0.508, 0.3117, 0.8027], ["O", 0.1838, 0.8651, 0.6432], ["O", 0.8104, 0.1604, 0.6427], ["O", 0.9862, 0.6678, 0.8747], ["O", 0.5197, 0.1612, 0.9159], ["O", 0.1302, 0.5468, 0.9103], ["O", 0.0426, 0.4286, 0.7831], ["O", 0.3607, 0.8457, 0.9137], ["Ti", 0.6849, 0.9006, 0.8806], ["O", 0.3516, 0.8191, 0.6898], ["Ti", 0.697, 0.1861, 0.9362], ["Ti", 0.859, 0.7416, 0.8686], ["N", 0.8504, 0.2965, 0.9107], ["O", 0.4473, 0.5531, 0.8472], ["O", 0.2203, 0.5337, 0.6936], ["O", 0.9886, 0.8864, 0.8476], ["N", 0.8282, 0.6705, 0.643], ["Ti", 0.1654, 0.1342, 0.7233], ["Nb", 0.809, 0.8179, 0.6592], ["Nb", 0.4163, 0.7092, 0.8406], ["O", 0.5643, 0.0074, 0.9623], ["O", 0.6422, 0.7981, 0.6405], ["O", 0.4799, 0.0444, 0.8071], ["O", 0.4484, 0.2949, 0.8537], ["N", 0.2289, 0.6499, 0.8463], ["N", 0.4828, 0.4889, 0.7414], ["Ti", 0.0065, 0.3761, 0.9409], ["O", 0.7557, 0.271, 0.799], ["N", 0.3435, 0.0361, 0.8653], ["O", 0.1477, 0.8171, 0.9574], ["O", 0.7941, 0.7843, 0.6977], ["Ti", 0.2647, 0.7201, 0.7242], ["Ti", 0.2168, 0.7103, 0.9379], ["Ti", 0.7581, 0.5012, 0.666], ["O", 0.7205, 0.5584, 0.8507], ["O", 0.776, 0.6116, 0.7441], ["O", 0.0336, 0.53, 0.9607], ["O", 0.5934, 0.7541, 0.9116]]}, "structure_after_r2scan": {"lattice_angstrom": [[9.567, 5.524, 0.0], [-9.567, 5.524, 0.0], [0.0, 0.0, 46.538]], "sites_fractional": [["Ga", 0.0023, 0.5002, 0.6048], ["Ga", 0.1676, 0.8347, 0.6039], ["Ga", 0.9959, 0.9984, 0.6039], ["Ga", 0.1647, 0.3305, 0.6015], ["Ga", 0.3334, 0.666, 0.6023], ["Ga", 0.335, 0.165, 0.6044], ["Ga", 0.4961, 0.4965, 0.6017], ["Ga", 0.6619, 0.8287, 0.601], ["Ga", 0.4968, 0.9951, 0.6036], ["Ga", 0.6633, 0.3324, 0.6036], ["Ga", 0.8339, 0.6656, 0.6026], ["Ga", 0.8269, 0.1634, 0.6021], ["N", 0.1658, 0.6665, 0.5901], ["N", 0.3335, 0.999, 0.589], ["N", 0.1659, 0.1629, 0.5899], ["N", 0.3297, 0.4977, 0.5887], ["N", 0.4988, 0.8318, 0.5882], ["N", 0.4991, 0.3313, 0.5887], ["N", 0.6648, 0.6627, 0.5886], ["N", 0.8292, 0.9978, 0.5886], ["N", 0.6621, 0.1659, 0.5896], ["N", 0.8343, 0.4977, 0.5903], ["N", 0.0003, 0.834, 0.5896], ["N", 0.9965, 0.332, 0.5896], ["Ga", 0.1663, 0.6669, 0.5477], ["Ga", 0.3335, 0.0001, 0.5474], ["Ga", 0.1669, 0.1656, 0.5475], ["Ga", 0.3329, 0.4999, 0.5468], ["Ga", 0.4999, 0.8337, 0.5467], ["Ga", 0.4997, 0.3324, 0.5471], ["Ga", 0.6665, 0.666, 0.5468], ["Ga", 0.8332, 0.9999, 0.5469], ["Ga", 0.6655, 0.1665, 0.5474], ["Ga", 0.8336, 0.4994, 0.5477], ["Ga", 0.0006, 0.8339, 0.5475], ["Ga", 0.9994, 0.3337, 0.5473], ["N", 0.0, 0.5, 0.5333], ["N", 0.1667, 0.8333, 0.5333], ["N", 0.0, 0.0, 0.5333], ["N", 0.1667, 0.3333, 0.5333], ["N", 0.3333, 0.6667, 0.5333], ["N", 0.3333, 0.1667, 0.5333], ["N", 0.5, 0.5, 0.5333], ["N", 0.6667, 0.8333, 0.5333], ["N", 0.5, 0.0, 0.5333], ["N", 0.6667, 0.3333, 0.5333], ["N", 0.8333, 0.6667, 0.5333], ["N", 0.8333, 0.1667, 0.5333], ["Ga", 0.0, 0.5, 0.4913], ["Ga", 0.1667, 0.8333, 0.4913], ["Ga", 0.0, 0.0, 0.4913], ["Ga", 0.1667, 0.3333, 0.4913], ["Ga", 0.3333, 0.6667, 0.4913], ["Ga", 0.3333, 0.1667, 0.4913], ["Ga", 0.5, 0.5, 0.4913], ["Ga", 0.6667, 0.8333, 0.4913], ["Ga", 0.5, 0.0, 0.4913], ["Ga", 0.6667, 0.3333, 0.4913], ["Ga", 0.8333, 0.6667, 0.4913], ["Ga", 0.8333, 0.1667, 0.4913], ["N", 0.1667, 0.6667, 0.4775], ["N", 0.3333, 1.0, 0.4775], ["N", 0.1667, 0.1667, 0.4775], ["N", 0.3333, 0.5, 0.4775], ["N", 0.5, 0.8333, 0.4775], ["N", 0.5, 0.3333, 0.4775], ["N", 0.6667, 0.6667, 0.4775], ["N", 0.8333, 1.0, 0.4775], ["N", 0.6667, 0.1667, 0.4775], ["N", 0.8333, 0.5, 0.4775], ["N", 0.0, 0.8333, 0.4775], ["N", 1.0, 0.3333, 0.4775], ["Ga", 0.1667, 0.6667, 0.4355], ["Ga", 0.3333, 1.0, 0.4355], ["Ga", 0.1667, 0.1667, 0.4355], ["Ga", 0.3333, 0.5, 0.4355], ["Ga", 0.5, 0.8333, 0.4355], ["Ga", 0.5, 0.3333, 0.4355], ["Ga", 0.6667, 0.6667, 0.4355], ["Ga", 0.8333, 1.0, 0.4355], ["Ga", 0.6667, 0.1667, 0.4355], ["Ga", 0.8333, 0.5, 0.4355], ["Ga", 0.0, 0.8333, 0.4355], ["Ga", 1.0, 0.3333, 0.4355], ["N", 0.0, 0.5, 0.4217], ["N", 0.1667, 0.8333, 0.4217], ["N", 0.0, 0.0, 0.4217], ["N", 0.1667, 0.3333, 0.4217], ["N", 0.3333, 0.6667, 0.4217], ["N", 0.3333, 0.1667, 0.4217], ["N", 0.5, 0.5, 0.4217], ["N", 0.6667, 0.8333, 0.4217], ["N", 0.5, 0.0, 0.4217], ["N", 0.6667, 0.3333, 0.4217], ["N", 0.8333, 0.6667, 0.4217], ["N", 0.8333, 0.1667, 0.4217], ["Ga", 0.0, 0.5, 0.3797], ["Ga", 0.1667, 0.8333, 0.3797], ["Ga", 0.0, 0.0, 0.3797], ["Ga", 0.1667, 0.3333, 0.3797], ["Ga", 0.3333, 0.6667, 0.3797], ["Ga", 0.3333, 0.1667, 0.3797], ["Ga", 0.5, 0.5, 0.3797], ["Ga", 0.6667, 0.8333, 0.3797], ["Ga", 0.5, 0.0, 0.3797], ["Ga", 0.6667, 0.3333, 0.3797], ["Ga", 0.8333, 0.6667, 0.3797], ["Ga", 0.8333, 0.1667, 0.3797], ["N", 0.1667, 0.6667, 0.3659], ["N", 0.3333, 1.0, 0.3659], ["N", 0.1667, 0.1667, 0.3659], ["N", 0.3333, 0.5, 0.3659], ["N", 0.5, 0.8333, 0.3659], ["N", 0.5, 0.3333, 0.3659], ["N", 0.6667, 0.6667, 0.3659], ["N", 0.8333, 1.0, 0.3659], ["N", 0.6667, 0.1667, 0.3659], ["N", 0.8333, 0.5, 0.3659], ["N", 0.0, 0.8333, 0.3659], ["N", 1.0, 0.3333, 0.3659], ["H", 0.3333, 1.0, 0.344], ["H", 0.1667, 0.1667, 0.344], ["H", 0.3333, 0.5, 0.344], ["H", 0.5, 0.8333, 0.344], ["H", 0.6667, 0.6667, 0.344], ["H", 0.6667, 0.1667, 0.344], ["H", 0.8333, 0.5, 0.344], ["H", 0.0, 0.8333, 0.344], ["H", 1.0, 0.3333, 0.344], ["Ga", 0.0039, 0.5048, 0.0009], ["Ga", 0.1656, 0.8334, 0.9987], ["Ga", 0.0013, 0.0026, 0.9981], ["Ga", 0.1651, 0.3344, 0.9978], ["Ga", 0.3364, 0.6703, 1.0], ["Ga", 0.3359, 0.171, 0.0], ["Ga", 0.5037, 0.5005, 0.9999], ["Ga", 0.6669, 0.8325, 0.0018], ["Ga", 0.507, 0.0017, 0.0008], ["Ga", 0.6666, 0.3327, 0.9989], ["Ga", 0.835, 0.6708, 0.9994], ["Ga", 0.8359, 0.1728, 0.0013], ["N", 0.1699, 0.6711, 0.0141], ["N", 0.3354, 0.0006, 0.0118], ["N", 0.168, 0.1702, 0.0128], ["N", 0.3348, 0.5004, 0.0121], ["N", 0.5015, 0.8342, 0.0152], ["N", 0.5037, 0.3354, 0.0143], ["N", 0.6689, 0.6666, 0.0145], ["N", 0.8342, 0.0033, 0.0131], ["N", 0.6684, 0.1705, 0.0147], ["N", 0.8336, 0.5018, 0.0123], ["N", 0.0019, 0.835, 0.0136], ["N", 0.0037, 0.3381, 0.0146], ["Ga", 0.1673, 0.6677, 0.0557], ["Ga", 0.3333, 0.9997, 0.0549], ["Ga", 0.1665, 0.1674, 0.055], ["Ga", 0.3331, 0.4996, 0.0549], ["Ga", 0.4999, 0.8333, 0.0563], ["Ga", 0.5009, 0.3337, 0.0557], ["Ga", 0.667, 0.6662, 0.056], ["Ga", 0.8339, 0.0006, 0.0554], ["Ga", 0.6669, 0.1676, 0.056], ["Ga", 0.8328, 0.5001, 0.055], ["Ga", 0.0003, 0.8335, 0.0553], ["Ga", 0.0011, 0.3342, 0.0559], ["N", 0.0, 0.5, 0.0696], ["N", 0.1667, 0.8333, 0.0696], ["N", 0.0, 0.0, 0.0696], ["N", 0.1667, 0.3333, 0.0696], ["N", 0.3333, 0.6667, 0.0696], ["N", 0.3333, 0.1667, 0.0696], ["N", 0.5, 0.5, 0.0696], ["N", 0.6667, 0.8333, 0.0696], ["N", 0.5, 0.0, 0.0696], ["N", 0.6667, 0.3333, 0.0696], ["N", 0.8333, 0.6667, 0.0696], ["N", 0.8333, 0.1667, 0.0696], ["Ga", 0.0, 0.5, 0.1116], ["Ga", 0.1667, 0.8333, 0.1116], ["Ga", 0.0, 0.0, 0.1116], ["Ga", 0.1667, 0.3333, 0.1116], ["Ga", 0.3333, 0.6667, 0.1116], ["Ga", 0.3333, 0.1667, 0.1116], ["Ga", 0.5, 0.5, 0.1116], ["Ga", 0.6667, 0.8333, 0.1116], ["Ga", 0.5, 0.0, 0.1116], ["Ga", 0.6667, 0.3333, 0.1116], ["Ga", 0.8333, 0.6667, 0.1116], ["Ga", 0.8333, 0.1667, 0.1116], ["N", 0.1667, 0.6667, 0.1254], ["N", 0.3333, 1.0, 0.1254], ["N", 0.1667, 0.1667, 0.1254], ["N", 0.3333, 0.5, 0.1254], ["N", 0.5, 0.8333, 0.1254], ["N", 0.5, 0.3333, 0.1254], ["N", 0.6667, 0.6667, 0.1254], ["N", 0.8333, 1.0, 0.1254], ["N", 0.6667, 0.1667, 0.1254], ["N", 0.8333, 0.5, 0.1254], ["N", 0.0, 0.8333, 0.1254], ["N", 1.0, 0.3333, 0.1254], ["Ga", 0.1667, 0.6667, 0.1674], ["Ga", 0.3333, 1.0, 0.1674], ["Ga", 0.1667, 0.1667, 0.1674], ["Ga", 0.3333, 0.5, 0.1674], ["Ga", 0.5, 0.8333, 0.1674], ["Ga", 0.5, 0.3333, 0.1674], ["Ga", 0.6667, 0.6667, 0.1674], ["Ga", 0.8333, 1.0, 0.1674], ["Ga", 0.6667, 0.1667, 0.1674], ["Ga", 0.8333, 0.5, 0.1674], ["Ga", 0.0, 0.8333, 0.1674], ["Ga", 1.0, 0.3333, 0.1674], ["N", 0.0, 0.5, 0.1812], ["N", 0.1667, 0.8333, 0.1812], ["N", 0.0, 0.0, 0.1812], ["N", 0.1667, 0.3333, 0.1812], ["N", 0.3333, 0.6667, 0.1812], ["N", 0.3333, 0.1667, 0.1812], ["N", 0.5, 0.5, 0.1812], ["N", 0.6667, 0.8333, 0.1812], ["N", 0.5, 0.0, 0.1812], ["N", 0.6667, 0.3333, 0.1812], ["N", 0.8333, 0.6667, 0.1812], ["N", 0.8333, 0.1667, 0.1812], ["Ga", 0.0, 0.5, 0.2232], ["Ga", 0.1667, 0.8333, 0.2232], ["Ga", 0.0, 0.0, 0.2232], ["Ga", 0.1667, 0.3333, 0.2232], ["Ga", 0.3333, 0.6667, 0.2232], ["Ga", 0.3333, 0.1667, 0.2232], ["Ga", 0.5, 0.5, 0.2232], ["Ga", 0.6667, 0.8333, 0.2232], ["Ga", 0.5, 0.0, 0.2232], ["Ga", 0.6667, 0.3333, 0.2232], ["Ga", 0.8333, 0.6667, 0.2232], ["Ga", 0.8333, 0.1667, 0.2232], ["N", 0.1667, 0.6667, 0.237], ["N", 0.3333, 1.0, 0.237], ["N", 0.1667, 0.1667, 0.237], ["N", 0.3333, 0.5, 0.237], ["N", 0.5, 0.8333, 0.237], ["N", 0.5, 0.3333, 0.237], ["N", 0.6667, 0.6667, 0.237], ["N", 0.8333, 1.0, 0.237], ["N", 0.6667, 0.1667, 0.237], ["N", 0.8333, 0.5, 0.237], ["N", 0.0, 0.8333, 0.237], ["N", 1.0, 0.3333, 0.237], ["H", 0.3333, 1.0, 0.2589], ["H", 0.1667, 0.1667, 0.2589], ["H", 0.3333, 0.5, 0.2589], ["H", 0.5, 0.8333, 0.2589], ["H", 0.6667, 0.6667, 0.2589], ["H", 0.6667, 0.1667, 0.2589], ["H", 0.8333, 0.5, 0.2589], ["H", 0.0, 0.8333, 0.2589], ["H", 1.0, 0.3333, 0.2589], ["O", 0.6601, 0.3429, 0.6447], ["N", 0.4966, 0.9789, 0.6446], ["O", 0.0285, 0.0305, 0.7454], ["Ti", 0.9215, 0.4313, 0.8102], ["O", 0.0131, 0.124, 0.8019], ["Ti", 0.8215, 0.2255, 0.8731], ["O", 0.6316, 0.4972, 0.9136], ["O", 0.6249, 0.596, 0.7993], ["Nb", 0.6705, 0.6495, 0.9346], ["O", 0.8687, 0.489, 0.6939], ["O", 0.3667, 0.2055, 0.9615], ["O", 0.5326, 0.4948, 0.9604], ["Nb", 0.4822, 0.0139, 0.8861], ["O", 0.8461, 0.2237, 0.9628], ["Nb", 0.4842, 0.7807, 0.6701], ["O", 0.7206, 0.7802, 0.8595], ["Nb", 0.2546, 0.1245, 0.8845], ["O", 0.3459, 0.1727, 0.7473], ["Ti", 0.6455, 0.1133, 0.7825], ["O", 0.2224, 0.3205, 0.7442], ["Ti", 0.4159, 0.0644, 0.7299], ["O", 0.3459, 0.4458, 0.7927], ["O", 0.9048, 0.8606, 0.7946], ["O", 0.0179, 0.5121, 0.6452], ["O", 0.6551, 0.9568, 0.6848], ["N", 0.347, 0.7058, 0.9598], ["O", 0.8318, 0.0656, 0.8704], ["Ti", 0.8174, 0.6653, 0.7875], ["O", 0.3432, 0.3287, 0.6952], ["O", 0.3601, 0.2773, 0.9075], ["O", 0.6267, 0.487, 0.6892], ["N", 0.897, 0.5822, 0.8052], ["O", 0.3618, 0.6766, 0.6412], ["O", 0.4671, 0.7389, 0.8018], ["Ti", 0.3522, 0.4824, 0.7146], ["Ti", 0.4055, 0.3395, 0.768], ["Ti", 0.4951, 0.3127, 0.9369], ["O", 0.4701, 0.4663, 0.6406], ["N", 0.9996, 0.985, 0.9588], ["O", 0.0682, 0.148, 0.6946], ["Nb", 0.0365, 0.4846, 0.6846], ["O", 0.1295, 0.3381, 0.9587], ["Ti", 0.51, 0.6469, 0.7741], ["N", 0.5223, 0.8727, 0.8638], ["O", 0.6375, 0.1597, 0.8649], ["O", 0.2272, 0.0514, 0.8104], ["Ti", 0.6817, 0.6379, 0.726], ["Ti", 0.4608, 0.3456, 0.6658], ["O", 0.6351, 0.7913, 0.963], ["Nb", 0.9923, 0.177, 0.6628], ["O", 0.1346, 0.3053, 0.641], ["Ti", 0.2062, 0.4421, 0.7704], ["O", 0.5835, 0.1441, 0.7488], ["N", 0.9474, 0.3918, 0.8504], ["Nb", 0.5391, 0.4642, 0.8343], ["Nb", 0.0687, 0.5535, 0.8734], ["O", 0.4954, 0.6499, 0.6955], ["N", 0.3286, 0.6018, 0.7488], ["Ti", 0.0083, 0.8641, 0.9383], ["Ti", 0.9035, 0.0046, 0.7751], ["O", 0.6556, 0.7582, 0.7511], ["Ti", 0.401, 0.1262, 0.8251], ["Ti", 0.0623, 0.0184, 0.8266], ["O", 0.8472, 0.7788, 0.9082], ["Ti", 0.6431, 0.0946, 0.6674], ["O", 0.5134, 0.1168, 0.6921], ["Ti", 0.5238, 0.8425, 0.9408], ["N", 0.3574, 0.1673, 0.6452], ["O", 0.3333, 0.8906, 0.7458], ["O", 0.6516, 0.3078, 0.9587], ["N", 0.9542, 0.9947, 0.6446], ["O", 0.7491, 0.0273, 0.7755], ["O", 0.1351, 0.1396, 0.8574], ["N", 0.2436, 0.0187, 0.702], ["O", 0.642, 0.0017, 0.9136], ["O", 0.8319, 0.6891, 0.9592], ["Nb", 0.3248, 0.0048, 0.6664], ["O", 0.9351, 0.291, 0.6879], ["O", 0.1414, 0.9829, 0.9082], ["O", 0.0995, 0.6277, 0.7168], ["O", 0.4939, 0.314, 0.7989], ["O", 0.1897, 0.8628, 0.6431], ["O", 0.8114, 0.1558, 0.6424], ["O", 0.9763, 0.6498, 0.8791], ["O", 0.5237, 0.1575, 0.9164], ["O", 0.1318, 0.5386, 0.9116], ["O", 0.0604, 0.4433, 0.7855], ["O", 0.3592, 0.8443, 0.9142], ["Ti", 0.6872, 0.8923, 0.8816], ["O", 0.359, 0.8101, 0.6926], ["Ti", 0.694, 0.1792, 0.9368], ["Ti", 0.8495, 0.7232, 0.87], ["N", 0.8494, 0.2899, 0.9109], ["O", 0.4448, 0.5516, 0.8497], ["O", 0.2129, 0.4953, 0.6944], ["O", 0.9851, 0.8597, 0.8489], ["N", 0.8334, 0.6723, 0.6436], ["Ti", 0.1778, 0.1264, 0.7226], ["Nb", 0.8143, 0.8173, 0.6605], ["Nb", 0.415, 0.7067, 0.8416], ["O", 0.5644, 0.0043, 0.9628], ["O", 0.6487, 0.7992, 0.6415], ["O", 0.4949, 0.0522, 0.8072], ["O", 0.4314, 0.2838, 0.8498], ["N", 0.23, 0.6515, 0.8491], ["N", 0.5043, 0.4911, 0.7435], ["Ti", 0.0076, 0.3738, 0.9411], ["O", 0.7651, 0.2782, 0.7979], ["N", 0.3463, 0.0304, 0.864], ["O", 0.1424, 0.8115, 0.9577], ["O", 0.8037, 0.7853, 0.6991], ["Ti", 0.2747, 0.7238, 0.7279], ["Ti", 0.2168, 0.7095, 0.9376], ["Ti", 0.7659, 0.5026, 0.6666], ["O", 0.7042, 0.5374, 0.8527], ["O", 0.8021, 0.6228, 0.7479], ["O", 0.028, 0.5242, 0.9611], ["O", 0.5856, 0.7447, 0.9124]]}, "definitions": "The barrier for holes is the channel's valence edge less the insulator's, and that for electrons is the insulator's conduction edge less the channel's. By our own rule, the glass's valence edge passes over one filled level for every 20 anions, which in oxides usually puts it 0.2 to 0.7 eV under the highest, and with nitrogen can put it further. Its conduction edge passes over up to as many empty levels that are spread over fewer than ten atoms.", "run_times": ["r²SCAN and HSE06 on the channel's crystal (4 atoms): 11 s on 16 vCPUs (Intel Xeon).", "melt, quench and vibrations of the glass with PET-MAD, 6 runs (109 atoms): 2,332 to 2,613 s each on 4 vCPUs (AMD EPYC).", "r²SCAN relaxation of the glass in the DFT code, 6 runs (109 atoms): 186 to 731 s each on 16 vCPUs (AMD EPYC, Intel Xeon).", "levels of the glass in the DFT code, once with HSE06 and twice with dielectric-dependent PBE0, 6 runs (109 atoms): 435 to 658 s each on 16 vCPUs (Intel Xeon).", "melt and quench of the insulator on the channel with PET-MAD, 10 runs (286 atoms): 554 to 1,786 s each on 16 vCPUs (AMD EPYC, Intel Xeon).", "r²SCAN relaxation of the stack in the DFT code, 10 runs (376 atoms): 370 to 1,316 s each on 16 vCPUs (AMD EPYC, Intel Xeon)."]}